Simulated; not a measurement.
{"formula": "Ta2NbSb", "space_group": "P4_2/mmc", "property": "orbital make-up of the electronic states", "method": {"name": "r²SCAN, with Löwdin's projections of the states", "program": "our DFT code", "known_error": "In our tests on 61 crystals, our DFT code and VASP agreed within 0.05 eV on a centre and 1 point on a share nine times in ten, but another choice of orbitals often changes a share by 10 to 60% of itself, and typically moves a centre by 0.1 eV, or by 0.3 for an early metal's d and 0.7 for a metal's p."}, "notes": ["Our DFT code projects the states on free atoms' orbitals, made orthogonal by Löwdin's method, and our own script averages over energy, so counts and shares are approximate.", "A shell's centre is the mean energy of the middle 80% of its filled states, over all its element's atoms, and its marks are the means around their 10% and 90% points. Its count includes its share of the bonds, so a formally empty shell has one too.", "Energies are from the Fermi level, and states are counted down to −17 eV. A shell may have gaps between its marks, so its centre is a mean and needn't be a level. Weight in a distant band can pull a mark far out, and the centre too.", "Densities of states are of both spins, and are converged to about 5%, except beside narrow peaks and in dips. Those at the Fermi level are averaged over about 0.1 eV, so beside a steep edge they take in its tail.", "The rest of the states lies in shells that aren't named, such as most elements' outer s, or in no orbital, as between the atoms. Most metals' empty p shells aren't projected on, so their neighbours' counts and shares take in part of that weight.", "These states are calculated without spin–orbit coupling, which would split Sb 5p and Ta 5d."], "values": {"filled_shells": {"Ta 5d": {"electrons_per_atom": 4.2, "centre_eV": -2.08, "lower_mark_eV": -5.1, "upper_mark_eV": -0.4}, "Nb 4d": {"electrons_per_atom": 4.4, "centre_eV": -2.02, "lower_mark_eV": -5.0, "upper_mark_eV": -0.4}, "Sb 5s": {"electrons_per_atom": 1.3, "centre_eV": -10.95, "lower_mark_eV": -11.5, "upper_mark_eV": -8.0}, "Sb 5p": {"electrons_per_atom": 3.4, "centre_eV": -4.55, "lower_mark_eV": -6.3, "upper_mark_eV": -1.8}}, "states_at_the_fermi_level_per_eV_per_atom": 0.31, "mean_states_per_eV_per_atom_in_ranges_from_the_fermi_level": {"−1.5 to 0 eV": 0.97, "−0.3 to 0 eV": 0.7, "0 to 0.3 eV": 0.23, "0 to 1.5 eV": 0.41}, "shares_at_the_fermi_level_percent": {"Ta 5d": 61, "Nb 4d": 31, "Sb 5p": 2, "the rest": 6}, "states_at_the_fermi_level_per_eV_per_atom_of_its_element": {"Ta 5d": 0.38, "Nb 4d": 0.39, "Sb 5s": 0.004, "Sb 5p": 0.021}}, "structure": {"cell": {"a": 5.283, "c": 5.253}, "sites": [["Ta", "4j", 0.2493, 0, 0], ["Nb", "2f", 0.5, 0.5, 0.25], ["Sb", "2c", 0, 0.5, 0]], "relaxed_in": "r²SCAN", "starting_structure": "a calculated one from the Open Quantum Materials Database"}, "ground_state": {"method": "r²SCAN", "program": "our DFT code", "energy_above_hull_meV_per_atom": 1, "magnetic_order": "none"}, "notes_on_the_results": {"notes": ["Within 1.5 eV of the Fermi level the density of states, per eV and atom and averaged over about 0.1 eV, is highest (1.24) at −0.95 eV. It stays above half of that from −2.83 to −0.12 eV, which reaches beyond those 1.5 eV. Within 1.5 eV of the Fermi level it is lowest (0.22) at +0.15 eV."]}, "run_times": {"this_property": ["Our DFT code, r²SCAN single point with density of states (8 atoms, 7×7×7 k-mesh, 13×13×13 k-mesh for the density of states): 11 s on 16 vCPUs (AMD EPYC)."]}}